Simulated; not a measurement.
{"material": "amorphous Ti₃₀Al₂₉Hf₂₅Sr₁₆ oxide", "family": "amorphous high-κ oxides", "design": {"base": "Al", "second": "Hf", "second_percent": 25, "third": "Ti", "third_percent": 30, "fourth": "Sr", "fourth_percent": 16, "nitrogen": 0}, "nominal_atomic_percent": {"Al": 10.76, "Hf": 9.28, "O": 62.89, "Sr": 5.94, "Ti": 11.13}, "method": "One cell of this glass, which learned potentials quenched from the melt and DFT then relaxed. One cell's values scatter about the glass's. Springs kept the hot anions from pairing. So fast a quench leaves more disorder than a real glass has, and the composition may really crystallise or unmix. VASP then calculated the cells in r²SCAN+rVV10 at one k-point, without spin. A cell counts as relaxed if no force is over 0.15 eV/Å. A learned potential proposes how the ions follow a strain or a field, and directions in which it slides are pinned. That can leave one cell's modulus a fifth too high. The moduli are Voigt's averages, an upper bound. Neighbours are counted within 1.32 times the cation's usual distance to its three nearest anions, and their means are over the cations. The mean bond length averages each kind of bond's median. The formation energy is from the elements' crystals and molecules, whose runs had their own cutoff and k-meshes, with no correction. The electrons' responses are plain r²SCAN's. The spectrum is of independent electrons on a finer mesh, with the empty bands raised by HSE06's shift. Tauc's line is fitted where α is 30,000 to 200,000 per cm, and no gap is given where it ends well below the cells' lowest transitions. The index is at 633 nm, from ε∞ in a finite field, with that spectrum's dispersion.", "check_against_measurements": {"summary": "Against measurements on dense films and bulk glasses of oxides and oxynitrides, this method's mean error, and its root-mean-square error in a change, were: density 1% low and 5% (45 cases); Young's modulus 18% low and 21% (29 cases); index 1% high and 3% (34 cases); dielectric constant κ 3% low and 37% (76 cases); Tauc gap 13% low and 23% (31 cases, and 1 with no value). Over amorphous materials of all sorts, they were 1% high and 2% for 50 bond lengths, and 1% high and 13% for 53 coordination numbers. No formation energy or thermal conductivity was compared.", "properties": {"density": {"bar": "met", "least_change_taken_as_resolved": "12%"}, "Young's modulus": {"bar": "missed, with an error in a change of 21% (23% among films), against a bar of 11% and 64% for predicting no change", "least_change_taken_as_resolved": "26%"}, "refractive index": {"bar": "missed, with an error in a change of 4.1% among films, against a bar of 3.5% and 19% for predicting no change", "least_change_taken_as_resolved": "7%"}, "dielectric constant κ": {"bar": "missed, with an error in a change of 37% (45% among films), against a bar of 15% and 90% for predicting no change", "least_change_taken_as_resolved": "57%"}, "Tauc gap": {"bar": "missed, with an error in a change of 23%, against a bar of 9% and 39% for predicting no change", "least_change_taken_as_resolved": "26%"}, "mean bond length": {"bar": "missed, with an error in a change of 2.7% among films, against a bar of 2% and 22% for predicting no change", "least_change_taken_as_resolved": "4%"}, "mean coordination number": {"bar": "missed, with an error in a change of 13% (15% among films), against a bar of 10% and 69% for predicting no change", "least_change_taken_as_resolved": "17%"}}}, "atoms_in_the_cell": {"Al": 10, "Hf": 9, "O": 61, "Sr": 6, "Ti": 11}, "density_g_per_cm3": 5.218, "youngs_modulus_gpa": 72.558, "mean_coordination": 5.611, "mean_bond_length_angstrom": 2.082, "formation_energy_ev_per_atom": -3.413, "static_dielectric_constant": 15.341, "refractive_index": 1.973, "tauc_gap_ev": 4.455, "bulk_modulus_gpa": 75.593, "shear_modulus_gpa": 27.073, "electronic_dielectric_constant": 3.755, "hse06_gap_between_levels_at_gamma_ev": 4.25, "failures": [], "structure_from_the_learned_potential": {"cubic_cell_side_angstrom": 10.789, "positions_angstrom": {"Al": [[0.358, 4.447, 4.52], [1.024, 2.568, 0.472], [0.014, 7.009, 5.859], [4.626, 4.662, 2.655], [8.172, 6.976, 6.114], [10.534, 0.008, 10.137], [10.744, 1.328, 7.536], [3.582, 10.77, 3.794], [10.436, 7.095, 2.937], [2.21, 2.748, 3.168]], "Hf": [[5.3, 7.796, 7.62], [8.794, 2.447, 5.808], [4.67, 7.042, 0.221], [7.164, 7.268, 2.359], [2.694, 1.957, 6.062], [2.318, 8.793, 9.455], [3.233, 0.312, 0.562], [1.717, 5.413, 1.402], [5.868, 1.781, 2.79]], "O": [[3.497, 8.922, 3.868], [6.01, 9.446, 8.812], [7.959, 3.664, 9.945], [5.386, 0.182, 4.325], [5.46, 3.428, 1.831], [2.737, 6.859, 2.823], [0.797, 2.518, 2.218], [7.14, 7.276, 7.561], [7.64, 1.471, 2.14], [2.789, 9.185, 7.555], [2.399, 5.244, 8.133], [5.899, 2.908, 4.608], [1.018, 5.539, 5.774], [3.269, 8.606, 0.653], [1.522, 2.092, 7.58], [7.697, 0.976, 4.984], [6.96, 0.703, 7.409], [3.54, 1.772, 3.684], [10.591, 10.647, 8.398], [4.468, 1.084, 6.862], [6.9, 3.114, 6.8], [0.798, 7.235, 1.231], [7.987, 8.835, 5.679], [9.404, 2.568, 7.775], [6.454, 7.987, 0.709], [5.843, 5.677, 9.988], [3.252, 7.136, 5.702], [10.498, 1.638, 10.711], [7.262, 5.555, 5.452], [0.684, 4.283, 0.113], [9.569, 3.708, 4.561], [7.69, 5.362, 1.488], [9.039, 6.428, 10.034], [2.5, 0.018, 5.273], [2.701, 2.168, 0.166], [3.304, 5.583, 0.255], [0.782, 8.571, 5.855], [0.677, 7.634, 9.478], [1.554, 3.146, 4.762], [9.487, 9.378, 10.59], [10.272, 1.096, 5.845], [0.555, 8.661, 3.182], [9.599, 7.043, 4.539], [3.969, 7.562, 9.179], [9.638, 6.74, 7.098], [5.752, 1.776, 9.408], [8.292, 0.774, 9.671], [9.152, 7.493, 1.81], [4.947, 5.724, 7.022], [5.982, 7.6, 4.106], [4.591, 5.21, 4.395], [2.433, 10.514, 2.379], [1.371, 10.194, 10.65], [2.916, 4.211, 2.533], [0.301, 5.392, 3.01], [7.448, 9.271, 3.043], [3.74, 10.588, 9.496], [3.785, 3.608, 6.44], [5.217, 9.067, 6.107], [5.164, 6.295, 2.173], [4.972, 0.421, 1.545]], "Sr": [[9.72, 10.069, 4.335], [9.145, 3.214, 1.757], [4.095, 3.818, 9.504], [10.729, 5.09, 8.602], [7.198, 10.334, 0.702], [8.421, 9.401, 8.116]], "Ti": [[7.619, 2.097, 8.835], [5.24, 0.286, 8.445], [3.027, 5.314, 6.561], [7.551, 5.343, 10.49], [10.118, 7.69, 0.024], [5.88, 4.54, 5.824], [4.156, 7.052, 4.02], [2.514, 8.99, 5.843], [2.133, 8.62, 2.314], [6.511, 9.317, 4.699], [6.074, 1.453, 5.856]]}}, "structure_relaxed_by_dft": {"cubic_cell_side_angstrom": 10.751, "positions_angstrom": {"Al": [[0.332, 4.411, 4.493], [1.001, 2.563, 0.421], [10.725, 6.924, 5.869], [4.426, 4.843, 2.325], [8.07, 6.922, 6.144], [10.535, 10.729, 10.053], [10.645, 1.329, 7.541], [3.57, 10.72, 3.803], [10.441, 7.07, 2.93], [2.119, 2.681, 3.123]], "Hf": [[5.13, 7.755, 7.501], [8.699, 2.381, 5.746], [4.791, 7.139, 0.202], [7.219, 7.302, 2.39], [2.585, 1.936, 6.032], [2.347, 8.772, 9.399], [3.207, 0.323, 0.564], [1.715, 5.428, 1.404], [5.708, 1.907, 2.707]], "O": [[3.504, 8.883, 3.904], [5.815, 9.363, 8.807], [7.926, 3.668, 9.906], [5.353, 0.213, 4.238], [5.32, 3.523, 1.686], [2.792, 6.813, 2.848], [0.717, 2.409, 2.153], [6.991, 7.262, 7.526], [7.551, 1.607, 2.228], [2.96, 9.1, 7.493], [2.371, 5.103, 8.148], [5.917, 2.843, 4.566], [1.05, 5.508, 5.719], [3.307, 8.597, 0.627], [1.452, 2.123, 7.577], [7.647, 0.755, 5.071], [6.843, 0.673, 7.431], [3.496, 1.756, 3.623], [10.531, 10.548, 8.314], [4.381, 1.101, 6.812], [6.831, 3.041, 6.745], [0.87, 7.261, 1.224], [8.073, 8.764, 5.727], [9.286, 2.544, 7.712], [6.538, 8.054, 0.71], [5.872, 5.719, 9.957], [3.431, 7.144, 5.781], [10.512, 1.663, 10.44], [7.213, 5.509, 5.421], [0.734, 4.296, 0.099], [9.489, 3.686, 4.528], [7.684, 5.384, 1.512], [9.045, 6.402, 9.984], [2.442, 10.748, 5.252], [2.698, 2.19, 0.205], [3.557, 5.51, 0.587], [0.799, 8.455, 5.952], [0.704, 7.62, 9.425], [1.434, 3.041, 4.712], [9.452, 9.365, 10.547], [10.247, 1.129, 5.818], [0.641, 8.579, 3.254], [9.594, 6.992, 4.501], [3.884, 7.415, 9.148], [9.547, 6.564, 7.07], [5.659, 1.789, 9.368], [8.185, 0.775, 9.639], [9.198, 7.469, 1.773], [4.925, 5.608, 7.01], [6.06, 7.664, 4.153], [4.635, 5.207, 4.246], [2.454, 10.443, 2.384], [1.354, 10.117, 10.658], [2.783, 4.189, 2.596], [0.289, 5.345, 2.96], [7.589, 9.264, 3.072], [3.601, 10.598, 9.425], [3.696, 3.6, 6.246], [5.365, 9.182, 6.103], [5.235, 6.464, 2.184], [4.977, 0.454, 1.457]], "Sr": [[9.805, 9.969, 4.424], [9.1, 3.312, 1.873], [4.17, 3.826, 9.598], [10.621, 4.904, 8.562], [7.268, 10.395, 0.827], [8.25, 9.352, 8.162]], "Ti": [[7.51, 2.098, 8.805], [5.146, 0.271, 8.403], [3.001, 5.271, 6.573], [7.562, 5.346, 10.466], [10.116, 7.684, 10.748], [5.814, 4.492, 5.73], [4.284, 7.039, 4.009], [2.507, 8.921, 5.803], [2.178, 8.558, 2.316], [6.646, 9.42, 4.738], [5.987, 1.383, 5.816]]}}, "run_times": ["melt and quench on the learned potential PET-MAD-S 1.6 (with VASP's single points, to correct its pressure), 6 runs (97 to 102 atoms): 5,466 to 10,086 s each on 4 vCPUs (AMD EPYC).", "r²SCAN+rVV10 relaxation in VASP, 6 runs (97 to 102 atoms): 583 to 1,266 s each on 16 vCPUs (AMD EPYC, Intel Xeon).", "r²SCAN response to a field in VASP, 4 runs (97 to 102 atoms): 1,884 to 3,093 s each on 16 vCPUs (AMD EPYC).", "r²SCAN+rVV10 force constants in VASP, 4 runs (97 to 102 atoms): 582 to 1,030 s each on 16 vCPUs (AMD EPYC, Intel Xeon).", "r²SCAN+rVV10 elastic constants in VASP, 5 runs (97 to 102 atoms): 873 to 1,370 s each on 16 vCPUs (AMD EPYC, Intel Xeon).", "HSE06 levels in VASP, 4 runs (97 to 102 atoms): 188 to 259 s each on 16 vCPUs (AMD EPYC, Intel Xeon).", "r²SCAN optical spectrum in VASP, 4 runs (97 to 102 atoms): 621 to 990 s each on 16 vCPUs (AMD EPYC, Intel Xeon).", "r²SCAN+rVV10 elastic constants in VASP, with no result: 1,603 s on 16 vCPUs (AMD EPYC)."]}